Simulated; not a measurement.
{"formula": "V2AlC", "space_group": "P6_3/mmc", "property": "vacancy", "of": {"defect": "V vacancy", "charge": 0}, "method": {"name": "r²SCAN supercell, relaxed in a fixed cell", "program": "dft", "known_error": "In 25 pure metals the vacancy's energy was 0.3 eV from the measured one on average and up to 1.1 eV off; no alloy or metallic compound was checked, and of magnetic compounds only two oxides, whose O vacancies were 0.3 and 0.9 eV too high."}, "notes": ["It is in a supercell of 96 atoms that repeats every 10.0 Å.", "In the compound the chemical potential of V is at most its element's, and wherever it is lower, the vacancy costs less by as much."], "values": {"formation_energy_with_its_atom_put_in_its_element_eV": 3.67, "the_same_with_no_atom_moved_eV": 3.95, "element_as": "bcc V (space group Im-3m)", "change_of_net_moment_muB": 0.0}, "structure": {"cell": {"a": 2.885, "c": 13.117}, "sites": [["V", "4f", "1/3", "2/3", 0.5856], ["Al", "2c", "1/3", "2/3", 0.25], ["C", "2a", 0, 0, 0]], "relaxed_in": "r²SCAN", "starting_structure": "a calculated one from the Materials Project"}, "ground_state": {"method": "r²SCAN", "program": "dft", "energy_above_hull_meV_per_atom": 0, "magnetic_order": "none"}, "notes_on_the_results": {"notes": ["Relaxing moves the nearest atoms: 3 C by 0.01 Å outwards on average.", "A learned potential (PET-OMat) gave DFT its first guess, and found no other low minimum by pushing the atoms around this vacancy."]}, "run_times": {"this_property": ["The learned potential PET-OMat, relaxations of a supercell with a vacancy (95 atoms, 1 defect position): 49 s on 16 vCPUs (AMD EPYC).", "r²SCAN relaxation in a fixed cell, 2 runs (18 k-points): 3.1 min (95 atoms, 5 steps) and 6.0 min (96 atoms, 4 steps) on 16 vCPUs (AMD EPYC).", "r²SCAN single point, 4 runs (95 atoms): from 2.0 min (18 k-points) to 8.0 min (18 k-points, spin-polarised) on 16 vCPUs (AMD EPYC), summing to 17 min.", "r²SCAN single point, 2 runs (8 atoms): 2 s (216 k-points) and 5 s (2,160 k-points) on 4 vCPUs (AMD EPYC).", "Together these used 7.1 vCPU-hours.", "Its runs, timed or not, include those on the perfect crystal, but not any shared ones behind its element's energy."]}}